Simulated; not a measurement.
{"formula": "Ca2AgAu", "space_group": "P2_1/m", "property": "electric field gradients and quadrupole couplings", "method": {"name": "r²SCAN", "program": "dft", "known_error": "These runs use's own PAW data, which differ from the ground state's."}, "notes": ["The gradients are for atoms at rest. Vzz is the tensor's principal value of largest size. A coupling is the size of eQVzz/h, for the isotope's tabulated quadrupole moment Q (Stone, IAEA, INDC(NDS)-0833, 2021). A site's number counts its element's sites in the structure's order.", "Spin–orbit coupling is left out, which can move the gradients at and beside Au. In our tests it moved some heavy elements' by next to nothing, and Bi's in Bi₂Se₃ by over half."], "caution": "Some of these results are doubtful; see the notes after them.", "structure": {"cell": {"a": 5.936, "b": 4.611, "c": 8.036, "beta": 109.86}, "sites": [["Ca", "2e", 0.2123, 0.25, 0.4324], ["Ca", "2e", 0.2255, 0.25, 0.9269], ["Ag", "2e", 0.6588, 0.25, 0.7868], ["Au", "2e", 0.6482, 0.25, 0.2897]], "relaxed_in": "r²SCAN", "starting_structure": "a calculated one from the Alexandria database"}, "values": {"sites": {"Ca1": {"Vzz_1e21_V_per_m2": 0.17, "asymmetry": 0.78, "isotope": "43Ca", "quadrupole_coupling_size_MHz": 0.172, "highest_NQR_line_MHz": 0.034}, "Ca2": {"Vzz_1e21_V_per_m2": -0.51, "asymmetry": 0.98, "isotope": "43Ca", "quadrupole_coupling_size_MHz": 0.503, "highest_NQR_line_MHz": 0.097}, "Ag": {"Vzz_1e21_V_per_m2": 5.45, "asymmetry": 0.83}, "Au": {"Vzz_1e21_V_per_m2": 13.4, "asymmetry": 0.44, "Vzz_axis": "along c", "isotope": "197Au", "quadrupole_coupling_size_MHz": 177, "highest_NQR_line_MHz": 91.2}}}, "ground_state": {"method": "r²SCAN", "program": "dft", "energy_above_hull_meV_per_atom": 0, "magnetic_order": "none"}, "notes_on_the_results": {"notes": ["By Löwdin's projections in the DFT code, Au's d orbitals hold 9.72 electrons, and dxy + dx²−y² − (dxz + dyz)/2 − dz² is −0.01, with z along the axis of Vzz. These counts move charge from anions to cations, so they compare only between sites with like neighbours, and to about 0.03 electron. A positive imbalance makes Vzz more positive, but uneven p orbitals, which aren't counted, often outweigh it.", "The gradient at Au is less sure than the known error says. Those of linear gold(I) were 11 to 38% too small, and those of square-planar gold(III) up to 1.9 mm/s off, most of all where the measured one is near zero.", "At Ca1, Ca2 and Ag, a coarser mesh of k-points may change the gradient by up to a quarter, or by 0.04 × 10²¹ V/m² where it is small.", "Where the asymmetry is near 1, Vzz's sign and axis say little."]}, "run_times": {"this_property": ["r²SCAN single point with electric field gradients (8 atoms, 1,944 k-points): 1.7 min on 16 vCPUs (Intel Xeon).", "r²SCAN single point with electric field gradients on a coarser k-mesh as a check (8 atoms, 882 k-points): 73 s on 4 vCPUs (Intel Xeon).", "r²SCAN single point (8 atoms, 486 k-points): 16 s on 16 vCPUs (AMD EPYC).", "Together these used 36 vCPU-minutes."]}}